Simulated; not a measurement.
{"defect": "a dangling bond on Ga, backed by three N", "passivant": "F", "place": "0.8 Å into the GaN from interface 1, the Ga face, (0001), of GaN under Al₂SiO₅", "stack": "Al₂SiO₅ on GaN(0001)", "series": ["one dangling bond's passivants (at H165, a dangling bond on Ga, backed by three N) in a stack of Al₂SiO₅ on GaN(0001), by the passivant", "F on the dangling bonds in a stack of Al₂SiO₅ on GaN(0001)"], "model": "The clean cell has 275 atoms and is 11.5 × 11.5 Å in the plane. It repeats 13 Å of GaN and 11 Å of amorphous Al₂SiO₅, with no vacuum. The cell is a periodic stack of 13 Å of GaN(0001), at its own r²SCAN lattice in the plane, and 11 Å of amorphous Al₂SiO₅, of about 2.8 g/cm³. The channel's two faces have 14 Ga–O, 7 N–Al, 5 N–Si, 3 N–H and 1 Ga–H bonds. The film has just enough oxygen to close every shell. The learned potentials NEP89 and PET-MAD melted the film and cooled it over about 110 ps, with restraints that kept the faces' chosen bonds, the layers and a small dipole, and kept it from crystallising. It was chosen from several such quenches for a clean gap and a weak field in the channel, in r²SCAN. r²SCAN made and undid 12 defects in it, to let it settle, and relaxed its atoms and its period. A real interface has many local structures, and this is only one model.", "method": "Plane-wave PAW DFT in our DFT code, with waves that fade out about a cutoff of 510 eV and end at 561, the one k-point (¼, ¼, ¼) and 0.01 eV of Gaussian smearing. The meta-GGA r²SCAN and the screened hybrid HSE06 each relaxed all the atoms, at a fixed lattice. The learned potential PET-MAD, which knows no charge, relaxed 12 starts of the bare defect and 42 with the passivant, and proposed their forms. Rough neutral single points, and then the relaxed states' orbitals, suggested which charges could be stable with the Fermi level between about -0.8 and 4.8 eV on HSE06's scale below. No charge past ±4 was tried, nor past ±2 in a cell that differs from the clean one only by an O atom or an added H. r²SCAN relaxed the likeliest forms, and any that were built by rule, with the charge +1, 0 or −1 when bare and +2, +1 or 0 with the passivant. In each charge that the passivated one held, it also relaxed any new form among the lowest two that another learned potential found from those forms and 32 or more distortions. For the passivated defect that search had two rounds, whose starts and forms are counted together, repeats included. The second had more and other distortions, and handed up to twice as many forms to r²SCAN. HSE06 relaxed the lowest of them, and further starts. Each charge's lowest state was then solved again with a free spin and a search for lower electronic states. A charge counts only if it stays at the defect, and its periodic images are removed by this study's own solution of Komsa and Pasquarello's model for layered dielectrics. The single points are only of the charges that HSE06 holds. So small a cell can't show a shallow level. A layer's band edges are calculated apart, in the same functional on a k-mesh, and lined up by the potential at its inner atoms. They are the bulk material's, and lack a thin layer's confinement, though a monolayer's are those of the lone sheet. A crystal's have r²SCAN's shift from spin–orbit coupling, which nothing else has, and a glass's lie in the tails of its bands. No energy has vibrations or temperature.", "known_errors": "Against 10 measured activation energies of H₂'s reaction with dangling bonds and of the H's loss, with zero-point terms, HSE06 was 0.35 eV off on average (16% of their size). That missed our marks, but beat predicting no change between like cases. The others' mean misses were: HISS 0.36 eV (17%), r²SCAN 0.39 eV (18%). At the Si and Ge of a channel, its barriers counted from H₂ in the gas were on average 0.33 eV too low (21%), and its energies to free an H atom 0.48 eV too high (18%). Some of the measured barriers count from H₂ dissolved in the oxide, which could move that first error by 0.1 eV (6%) either way. Those are all in Si, SiGe, SiC or SiO₂, and no other material's, passivant's or step's energy was checked. r²SCAN's anharmonic X–H stretches were on average 2.6% from 12 measured ones, some of them on free surfaces. That failed our check, as it did no better between like cases than predicting no change. Against 10 measured levels of dangling bonds at Si and SiC under SiO₂, HSE06 was 0.58 eV off on average (28% of the gap). That failed our check, as it did no better between like cases than predicting no change. On Si its +1/0 levels were on average 0.31 eV too low (28%), and its 0/−1 levels 0.13 eV too high (12%). On SiC those of a C adatom over a second-layer C, which may not be the measured centre, were 2.01 eV too high (62%). On the hollow site, which was tried afterwards, its +1/0 level was 0.43 eV too low (13%), and its 0/−1 level 0.92 eV too high (28%). Against 46 measured levels of main-group defects in bulk crystals, placed in the middle of such stacks' channels, HSE06 gave a value for 43, and was 0.13 eV off on average (7% of the gap). That missed our marks, but beat predicting no change between like cases. Against 24 measured levels of transition metals placed likewise, HSE06 was 0.18 eV off on average (13% of the gap). That passed our check. Against 9 measured levels in insulators, which are less surely assigned, HSE06 gave a value for 7, and was 0.54 eV off on average (8% of the insulator's calculated gap), mostly too low. That missed our marks, but beat predicting no change between like cases. Against 36 measured valence offsets at insulators, HSE06 was 0.73 eV off on average (36% of their size), mostly too low. That missed our marks, but beat predicting no change between like cases. HSE06's isotropic hyperfine couplings were a median of 22% from 9 measured ones. That missed our marks, but beat predicting no change between like cases. A 4×4 k-mesh moved r²SCAN's formation energies of seven defects by up to 0.03 eV (about 1%) in a stack on Si that is 12 Å wide, and a Si vacancy's by 0.18 eV (about 5%) in one of 11 Å. The search for forms had one round unless the method says two, and it can miss a lower one, above all in a glass. After one round, a harder search put some charge over 0.1 eV lower in r²SCAN in 18 of 70 random defects, by 0.55 eV on average (19% of those formation energies) and up to 1.3. After two, a third round did so in 8 of 50 others, by 0.47 eV on average (23% of those formation energies) and up to 1.0. A state with fewer than two unpaired electrons had our DFT code's light search for lower electronic states, and its standard one lowered none of 180 such states. In 139 defects, VASP's r²SCAN levels on the same structures differed by 0.02 eV on average (0.8% of the first layer's HSE06 gap). In 73 cases drawn at random, a wider search from another seed found a passivated form over 0.1 eV lower in r²SCAN for 21, by up to 3.44 eV (74% of its binding energy). In 69 cases, VASP's r²SCAN binding energy on the same structures differed by 0.03 eV on average (0.5%).", "notes": ["The stack was built round an H atom at this site, so a larger passivant may have less room than one that was there as the insulator grew.", "In each charge the search preferred forms in which the passivant stays as a cap on that atom. One with other bonds can be lower.", "In HSE06 the passivant isn't only a cap, as it also bonds to other atoms: in charge 0, Al170. Such a charge's energies aren't those of one bond.", "The lone interstitial: In HSE06's charge −1 it brings the new bonds Ga51–F276, Ga52–F276 and Ga55–F276. Charge +3 and +2 is lower in part of the gap, with holes in a new bond between two of the stack's anions beside the F.", "Bare: At a level outside the gap of GaN, one of the two charges would in time give its carrier to those bands. It stays at the defect here, since this thin cell's gap is wider or its own atoms hold it.", "With the passivant: Other charges were tried only in r²SCAN, which gave none that HSE06 took up. This cell can't show a shallow level."], "conventions": "Edges, levels and orbitals count from each functional's own valence edge of GaN, where that layer comes nearest to the bare defect, though a lone interstitial inside that layer counts from the edge at its own place. A built-in field makes that edge vary with depth, which moves any energy that changes the charge. A binding energy is what it takes to remove the passivant, and a reaction energy is negative where passivation gives energy off. An energy at an edge or at mid-gap has the Fermi level there in GaN, and each defect in its lowest held charge. Atoms keep their numbers in the clean stack, added ones follow those, and z runs across the layers. Each near atom is at its periodic image nearest the defect, so a bond may cross the cell's edge. An IAO charge is an atom's charge in our DFT code's intrinsic atomic orbitals.", "band_edges_eV": {"HSE06": {"GaN": {"valence": 0.0, "conduction": 3.21}, "amorphous Al₂SiO₅": {"valence": -0.78, "conduction": 4.93}}, "HISS": {"GaN": {"valence": 0.0, "conduction": 4.06}, "amorphous Al₂SiO₅": {"valence": -1.03, "conduction": 5.73}}, "TASK": {"GaN": {"valence": 0.0, "conduction": 3.11}, "amorphous Al₂SiO₅": {"valence": -0.62, "conduction": 5.9}}, "r²SCAN": {"GaN": {"valence": 0.0, "conduction": 2.36}, "amorphous Al₂SiO₅": {"valence": -0.51, "conduction": 4.11}}, "G₀W₀ from HSE06, in the bulk crystal, on HSE06's scale, with no like correction to the defect's levels": {"known_error": "G₀W₀'s edges aren't shown to be better than the hybrids'. It has no vertex terms or vibrations, its gap of Si is 1.41 eV, or 26% over the 1.12 measured at room temperature, and a start from r²SCAN made seven crystals' gaps 6 to 15% narrower.", "GaN": {"valence": -0.8, "conduction": 3.11}}}, "binding_energy_eV": {"against a free F atom": {"with both in charge 0": {"HSE06": 5.34, "HISS": 5.53, "r²SCAN": 5.56}, "at the valence edge": {"HSE06": 2.42, "HISS": 2.12, "r²SCAN": 3.32}, "at mid-gap": {"HSE06": 4.03, "HISS": 4.15, "r²SCAN": 4.5}, "at the conduction edge": {"HSE06": 5.34, "HISS": 5.53, "r²SCAN": 5.56}}, "against interstitial F, as found at one place 5.1 Å into the GaN": {"at the valence edge, with that as the fluoride ion": {"HSE06": 3.65, "r²SCAN": 3.6}, "at mid-gap, with that as the fluoride ion": {"HSE06": 3.65, "r²SCAN": 3.6}, "at the conduction edge, with that as the fluoride ion": {"HSE06": 3.36, "r²SCAN": 3.47}, "at the valence edge, with that in its lowest charge, which in HSE06 is +3": {"HSE06": 0.38, "r²SCAN": 2.63}}}, "reaction_energy_at_mid-gap_eV": {"exchanging atoms with F₂ molecules": {"HSE06": -3.25, "HISS": -3.5, "r²SCAN": -3.65}, "from HF, giving off 1/2 H₂": {"HSE06": -0.35, "HISS": -0.46, "r²SCAN": -0.83}}, "effect on the gap of GaN": {"bare, it has a deep level in the gap; with the passivant, it is neutral across the gap": ["HSE06", "HISS", "r²SCAN"]}, "lowest_held_charges_as_the_Fermi_level_rises_through_that_gap": {"bare": {"HSE06": ["+1", "0"], "HISS": ["+1", "0"], "TASK": ["+1", "0"], "r²SCAN": ["+1", "0"]}, "passivated": {"HSE06": ["0"], "HISS": ["0"], "r²SCAN": ["0"]}}, "charge_transition_levels_eV": {"bare": {"+1/0": {"HSE06": 2.92, "HISS": 3.4, "TASK": 2.41, "r²SCAN": 2.23}, "0/−1": {"HSE06": 3.53, "HISS": 4.13, "TASK": 3.28, "r²SCAN": 2.9}}, "passivated": "No deep level was found."}, "agreement_of_the_functionals": {"spread_of_the_binding_energy_at_mid-gap": "0.47 eV, or 12% of HSE06's binding energy", "all_give_the_reaction_with_the_elements_one_sign": true, "all_give_one_effect_on_the_gap": true}, "bare_at_mid-gap_in_HSE06": [{"charge": "+1", "net_spin_moment_mu_B": 0, "atoms": [{"atom": "Ga150", "bonds_angstrom": {"N132": 1.87, "N135": 1.879, "N134": 1.885}, "bond_angles_degrees": [117.0, 117.3, 118.8], "iao_charge": 0.95, "iao_charge_in_the_clean_stack": 0.69}], "largest_move_of_a_host_atom_angstrom": {"within 5 Å": 0.34, "beyond": 0.14}, "included_correction_for_periodic_images_eV": 0.12}], "passivated_in_HSE06": [{"charge": "0", "net_spin_moment_mu_B": 0, "atoms": [{"atom": "F276", "bonds_angstrom": {"Ga150": 1.839, "Al170": 2.096}, "bond_angles_degrees": [149.4], "iao_charge": -0.49}, {"atom": "Ga150", "bonds_angstrom": {"F276": 1.839, "N132": 1.915, "N134": 1.932, "N135": 1.936}, "bond_angles_degrees": [90.7, 102.3, 110.6, 111.5, 116.1, 124.7], "iao_charge": 0.99, "iao_charge_in_the_clean_stack": 0.69}], "new_bonds_angstrom": {"Ga150–F276": 1.84, "Al170–F276": 2.1}, "largest_move_of_a_host_atom_angstrom": {"within 5 Å": 0.19, "beyond": 0.13}, "included_correction_for_periodic_images_eV": 0.0, "near_atoms_angstrom": {"Ga150": [-0.03, 0.35, -0.85], "F276": [0.03, -0.35, 0.85], "N134": [1.37, -0.85, -1.42], "N132": [-1.8, -0.1, -1.41], "N135": [0.38, 2.19, -1.3], "O175": [-0.78, 1.49, 2.2], "Ga149": [0.89, -2.63, -0.86], "Al170": [-0.1, -0.07, 2.92], "Ga146": [-2.22, -1.9, -0.81], "O198": [1.6, 0.25, 2.83], "O161": [-2.11, -2.31, 0.96], "O164": [0.86, -3.04, 0.96], "Ga147": [-3.1, 1.23, -0.83], "O247": [-0.81, -1.72, 2.92], "Ga119": [1.35, -0.85, -3.37], "Al212": [-0.73, -3.26, 1.79], "Ga117": [-1.79, -0.09, -3.37], "N105": [-0.01, 0.43, -3.96], "Ga120": [0.42, 2.21, -3.31]}}], "higher_forms_with_the_passivant": {"charge 0": {"HSE06": [{"eV_higher": 0.04, "net_spin_moment_mu_B": 0, "new_bonds_angstrom": {"Ga150–F276": 1.86, "Al170–F276": 2.09, "O198–Al246": 2.22}, "broken_bonds_angstrom": {"O154–Al235": 2.64}}], "r²SCAN": [{"eV_higher": 0.04, "net_spin_moment_mu_B": 0, "new_bonds_angstrom": {"Ga150–F276": 1.86, "Al170–F276": 2.08, "O198–Al246": 2.19}, "broken_bonds_angstrom": {"O154–Al235": 2.64}}]}}, "charges_tried_and_not_held_with_the_passivant": {"r²SCAN": {"+2": "a hole lay in the stack's own filled states, wholly or in part", "+1": "the charge or a change of bonds went elsewhere in the stack"}}, "run_times": ["r²SCAN relaxation in our DFT code, 53 runs (274 to 276 atoms): 86 to 1,254 s each on 16 vCPUs (AMD EPYC, AMD EPYC 9755, AMD EPYC 9R45, Intel Xeon, Intel Xeon 6975P-C, Intel Xeon Platinum 8259CL).", "search of the defect's forms with the learned potential PET-MAD, 5 runs (274 to 276 atoms): 131 to 440 s each on 16 vCPUs (AMD EPYC, Intel Xeon).", "r²SCAN single point with a search for lower states in our DFT code, 10 runs (274 to 276 atoms): 134 to 1,734 s each on 16 vCPUs (AMD EPYC, AMD EPYC 9755, Intel Xeon).", "r²SCAN rough single points on the proposed forms in our DFT code, 11 runs (274 to 276 atoms): 28 to 265 s each on 16 vCPUs (AMD EPYC, AMD EPYC 9755, Intel Xeon).", "HSE06 relaxation in our DFT code, 6 runs (275 to 276 atoms): 388 to 1,303 s each on 16 vCPUs (AMD EPYC, Intel Xeon).", "HSE06 single point with a search for lower states in our DFT code, 4 runs (274 to 275 atoms): 37 to 43 s each on one H200.", "HSE06 relaxation in our DFT code, 3 runs (274 atoms): 17 to 25 s each on one H200.", "HISS single point with a search for lower states in our DFT code, 2 runs (274 atoms): 55 to 69 s each on one H200.", "HISS single point with a search for lower states in our DFT code, 2 runs (274 to 275 atoms): 59 to 75 s each on one H100.", "TASK single point with a search for lower states in our DFT code, 4 runs (274 to 275 atoms): 131 to 207 s each on 16 vCPUs (AMD EPYC).", "relaxations with a learned potential, and not DFT, 10 runs (275 to 276 atoms): 7 to 20 s each on one shared H100.", "HSE06 single point with a search for lower states in our DFT code (275 atoms): 1,337 s on 32 vCPUs (Intel Xeon).", "HISS single point with a search for lower states in our DFT code (275 atoms): 1,467 s on 32 vCPUs (Intel Xeon).", "HSE06 relaxation in our DFT code, 5 runs (276 atoms): 543 to 4,145 s each on 32 vCPUs (AMD EPYC, AMD EPYC 9755, Intel Xeon).", "HSE06 single point with a search for lower states in our DFT code, 5 runs (276 atoms): 39 to 90 s each on one H100.", "r²SCAN relaxation in our DFT code (275 atoms): 18 s on one H100."]}